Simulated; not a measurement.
{"formula": "La2TlGe2", "space_group": "P4/mbm", "property": "orbital make-up of the electronic states", "method": {"name": "r²SCAN, with Löwdin's projections of the states", "program": "our DFT code", "known_error": "In our tests on 61 crystals, our DFT code and VASP agreed within 0.05 eV on a centre and 1 point on a share nine times in ten, but another choice of orbitals often changes a share by 10 to 60% of itself, and typically moves a centre by 0.1 eV, or by 0.3 for an early metal's d and 0.7 for a metal's p."}, "notes": ["Our DFT code projects the states on free atoms' orbitals, made orthogonal by Löwdin's method, and our own script averages over energy, so counts and shares are approximate.", "A shell's centre is the mean energy of the middle 80% of its filled states, over all its element's atoms, and its marks are the means around their 10% and 90% points. Its count includes its share of the bonds, so a formally empty shell has one too.", "Energies are from the Fermi level, and states are counted down to −12 eV, or −17 for La 5d, Tl 6s, Tl 6p, Ge 4s and Ge 4p. A shell may have gaps between its marks, so its centre is a mean and needn't be a level. Weight in a distant band can pull a mark far out, and the centre too.", "Densities of states are of both spins, and are converged to about 5%, except beside narrow peaks and in dips. Those at the Fermi level are averaged over about 0.1 eV, so beside a steep edge they take in its tail.", "The rest of the states lies in shells that aren't named, such as most elements' outer s, or in no orbital, as between the atoms. Most metals' empty p shells aren't projected on, so their neighbours' counts and shares take in part of that weight.", "The d shell of La is wide enough to take in part of the neighbours' states, so its weight in the filled states and at the Fermi level can be too high.", "The f shell of La is empty in the free atom, so its count is mixed in from other states, and its weight in the filled states and at the Fermi level depends much on the projection.", "These states are calculated without spin–orbit coupling, which would split Tl 6p."], "structure": {"cell": {"a": 7.896, "c": 4.357}, "sites": [["La", "4g", 0.1815, 0.6815, 0], ["Tl", "2b", 0, 0, 0.5], ["Ge", "4h", 0.388, 0.888, 0.5]], "relaxed_in": "r²SCAN", "starting_structure": "a calculated one from the Alexandria database"}, "values": {"filled_shells": {"La 5d": {"electrons_per_atom": 2.1, "centre_eV": -2.18, "lower_mark_eV": -7.5, "upper_mark_eV": -0.4}, "La 4f": {"electrons_per_atom": 0.2, "centre_eV": -1.49, "lower_mark_eV": -5.1, "upper_mark_eV": -0.3}, "Tl 6s": {"electrons_per_atom": 1.5, "centre_eV": -6.28, "lower_mark_eV": -7.9, "upper_mark_eV": -2.2}, "Tl 6p": {"electrons_per_atom": 1.7, "centre_eV": -2.13, "lower_mark_eV": -6.7, "upper_mark_eV": -0.6}, "Ge 4s": {"electrons_per_atom": 1.4, "centre_eV": -8.1, "lower_mark_eV": -9.7, "upper_mark_eV": -4.6}, "Ge 4p": {"electrons_per_atom": 2.8, "centre_eV": -2.1, "lower_mark_eV": -5.5, "upper_mark_eV": -0.7}}, "states_at_the_fermi_level_per_eV_per_atom": 0.41, "mean_states_per_eV_per_atom_in_ranges_from_the_fermi_level": {"−1.5 to 0 eV": 0.66, "−0.3 to 0 eV": 0.42, "0 to 0.3 eV": 0.41, "0 to 1.5 eV": 0.67}, "shares_at_the_fermi_level_percent": {"La 5d": 55, "Ge 4p": 16, "Tl 6p": 12, "La 4f": 6, "Tl 6s": 5, "Ge 4s": 2, "the rest": 4}, "states_at_the_fermi_level_per_eV_per_atom_of_its_element": {"La 5d": 0.57, "La 4f": 0.058, "Tl 6s": 0.11, "Tl 6p": 0.25, "Ge 4s": 0.025, "Ge 4p": 0.17}}, "ground_state": {"method": "r²SCAN", "program": "our DFT code", "energy_above_hull_meV_per_atom": 0, "magnetic_order": "none"}, "notes_on_the_results": {"notes": ["Within 1.5 eV of the Fermi level the density of states, per eV and atom and averaged over about 0.1 eV, is highest (1.38) at +1.35 eV. Within 1.5 eV of the Fermi level it is lowest (0.25) at +0.45 eV."]}, "run_times": {"this_property": ["Our DFT code, r²SCAN single point with density of states (10 atoms, 200 k-points, 1,215-point k-mesh for the density of states): 28 s on 16 vCPUs (Intel Xeon)."]}}